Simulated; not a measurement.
{"formula": "Rb2Ca2USe6", "space_group": "C2/m", "property": "refractive index and optical absorption", "method": {"name": "r²SCAN+rVV10 by independent particles, moved to HSE06's gap, without excitons, local fields, phonons or spin–orbit coupling", "program": "dft", "known_error": "In our tests on 54 crystals with direct gaps over 1.2 eV, it missed the refractive index measured below the gap by 3% on average, while Abbe numbers were about a quarter too high, and absorption near the edge was often only half the measured."}, "notes": ["The onsets share the error of HSE06's gap. In our three tests on gaps that end in an empty f level, HSE06 without spin–orbit coupling lay 0 to 1.1 eV above the measured optical gap.", "Coordinates of k are in the reciprocal axes of the conventional cell.", "The remaining notes are on the crystal's structure and ground state.", "With spin–orbit coupling a gap in r²SCAN+rVV10 is usually too narrow, so it needn't be nearer the real one than the gap without."], "caution": "Some of these results are doubtful; see the notes after them.", "values": {"refractive_index_at_long_wavelengths": 2.24, "electronic_permittivity": 5.01, "refractive_index_at_589_nm": 2.5, "refractive_index_at_589_nm_by_polarisation": {"nearly perpendicular to the ab plane": 2.34, "at 5° from a": 2.56, "along b": 2.6}, "birefringence_at_long_wavelengths": 0.129, "birefringence_at_589_nm": 0.255, "abbe_number": null, "onset_of_direct_absorption_at_1_per_μm_eV": 2.51, "onset_above_band_gap_eV": 0.4, "onset_of_direct_absorption_at_10_per_μm_eV": 2.62, "direct_absorption_at_589_nm_per_μm": 0, "efficiency_of_an_ideal_solar_cell_0.5_μm_thick_by_direct_absorption_percent": 13.8}, "structure": {"cell": {"a": 7.244, "b": 12.42, "c": 8.374, "beta": 107.64}, "sites": [["Rb", "4g", 0, 0.1748, 0], ["Ca", "4h", 0, 0.3336, 0.5], ["U", "2c", 0, 0, 0.5], ["Se", "4i", 0.2383, 0, 0.3067], ["Se", "8j", 0.2226, 0.1533, 0.6948]], "relaxed_in": "r²SCAN+rVV10", "starting_structure": "a calculated one from the Alexandria database"}, "ground_state": {"method": "r²SCAN+rVV10", "program": "dft", "energy_above_hull_meV_per_atom": 68, "magnetic_order": "none"}, "notes_on_the_results": {"notes": ["Every transition is moved up by 1.12 eV, which makes the least direct gap 2.13 eV, as in HSE06. That is also its band gap, to within 0.02 eV.", "The transition across r²SCAN+rVV10's least direct gap, at the zone-boundary point k = (0, 1, 0), is forbidden or nearly so: its Kane energy 2|p|²/m is under 0.01 eV. The first transition at that point whose mean Kane energy is 1 eV or more lies 2.91 eV higher.", "Direct absorption that is under 1 per μm, but can still matter in a thick piece, begins at the least direct gap of 2.13 eV.", "Some polarisation reaches 1 per μm at 2.18 eV, but from 2.31 to 2.49 eV none does, and only at 2.58 eV do they all. The first polarisation lies along b and the last at 3° from c, 90° apart. In between, the strongest absorption falls back to 0.31 per μm, at 2.35 eV.", "Up to 9 eV, the mean ε₂, smoothed by 0.1 eV, has peaks of 3.9 at 2.9 eV, 3.3 at 4.4 eV and 5.7 at 5.2 eV.", "The mean index rises by 0.5489 from 656 to 486 nm, for an Abbe number of 2.7, which doesn't count, since the crystal absorbs at or near those wavelengths.", "Sunlight (AM1.5G) offers 12.2 mA/cm² above the band gap of 2.11 eV, of which a film 500 nm thick on a mirror, with no reflection at its front, absorbs 8.3. With only the radiative loss of a perfect absorber with that gap, a film's efficiency would be 13.8%. That is as uncertain as the absorption near the edge.", "The shift exceeds the gap that it corrects, so the strength of the absorption near the edge is uncertain. With an empty 5f shell, the real absorption can begin far under HSE06's gap. UO₃'s begins about 1 eV under it (Wei et al., Chem. Sci. 16, 6744, 2025), and uranyl salts absorb from 2.5 eV (Skrodzki et al., Sci. Rep. 8, 11629, 2018), though our HSE06 gives UO₂F₂ a gap of 5.0 eV. If p, d or f levels of uranium form a band edge, spin–orbit coupling mixes them, which can brighten a weak or forbidden transition, though not one that parity forbids, and can shrink the spread between polarisations. r²SCAN+rVV10 misplaces the f levels of uranium, so the transitions from or to them are unreliable.", "Spin–orbit coupling, which is left out, narrows the least direct gap by 0.23 eV, and may move the onsets by as much. The absorption at 589 nm could then be much stronger.", "A weaker band lies below the main absorption, and the onset at 1 per μm may be either's.", "The remaining notes are on the crystal's structure and ground state.", "At its size, the gap in r²SCAN+rVV10 is typically 20 to 40% too narrow, by our tests, and can be under half the real one."]}, "run_times": {"this_property": ["HSE06 single point with band energies (11 atoms, 48 k-points, bands at 4 k-points): 3.3 min on 16 vCPUs (AMD EPYC).", "r²SCAN+rVV10 single point with independent-particle optics (11 atoms, 48 k-points, 159 bands, k·p interpolation between the k-points): 89 s on 4 vCPUs (AMD EPYC).", "r²SCAN+rVV10 single point with independent-particle optics (11 atoms, 48 k-points, 1 k-point for the optics, 41 empty bands): 42 s on 4 vCPUs (AMD EPYC).", "Together these used 61 vCPU-minutes."]}}